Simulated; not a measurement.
{"formula": "Nb4VSi3", "space_group": "I4/mcm", "property": "magnetic ground state among collinear orders", "method": {"name": "r²SCAN", "program": "dft", "known_error": "On metals of V to Ni other than oxides and halides in our tests, it told rightly whether a magnet has a net moment or is an antiferromagnet in 82 of 96, made strong magnets' net moments 14% too large on average, and gave moments to 13 of 22 that have no magnetic order. Its competing phases and elements may have used any of our builds. Put on one zero, their energies agreed within 0.13 meV per atom in nine of ten, but about one magnetic run in fifty ended in another state."}, "notes": ["The moments are spins alone, and a site's is that within a sphere whose radius is about 0.4 of its atom's shortest bond.", "Plain r²SCAN's moments in the antiferromagnetic metals that we tested were about right where the measured ones are large, but 1 to 2 μB too high where those are about 2 μB or less. Plain r²SCAN also gives moments, small or large, to many metals that have no magnetic order."], "caution": "Some of these results are doubtful; see the notes after them.", "values": {"magnetic_order": "antiferromagnetic", "kind_of_order_is_decided_in_this_method": false, "net_moment_μB_per_formula_unit": 0.0, "site_moments_μB": {"V": [0.4, -0.4]}, "list_of_orders": [{"order": "the ground state's order (spins opposed in all of the V–V pairs at 2.47 Å and all at 7.04 Å)", "energy_meV_per_magnetic_atom": -1.4}, {"order": "no moments", "energy_meV_per_magnetic_atom": 0}]}, "structure": {"cell": {"a": 9.955, "c": 4.945}, "sites": [["Nb", "16k", 0.0791, 0.2202, 0], ["V", "4b", 0, 0.5, 0.25], ["Si", "4a", 0, 0, 0.25], ["Si", "8h", 0.1567, 0.6567, 0]], "relaxed_in": "r²SCAN", "starting_structure": "a calculated one from the Alexandria database"}, "ground_state": {"method": "r²SCAN", "program": "dft", "energy_above_hull_meV_per_atom": 10}, "notes_on_the_results": {"notes": ["By their coarse meshes of k-points, the list's energies can be several meV off.", "The magnetic order is undecided, since the lowest states are too close to rank with confidence. The values are for one of them. Spins are opposed in all of the V–V pairs at 2.47 Å. The spins form alternating (101) layers, 2.2 Å apart. Only some starts reach its moments, and DFT often gives such a metal moments that the real one lacks, so this one's may not be real.", "This is the lowest state found from ten collinear starts. The list's distances and energies, per V, are from rougher runs with fewer k-points, on the structure relaxed from parallel spins. With the full k-points, and relaxed only where that promised a gain, this state lies 0.8 meV per V below the state without moments. Relaxing this order promised next to no gain, so its structure is the one to which the parallel start relaxed."]}}